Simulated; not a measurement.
{"formula": "Ba2Sb2Se5", "space_group": "P2_1", "property": "refractive index and optical absorption", "method": {"name": "r²SCAN+rVV10 by independent particles, moved to HSE06's gap, without excitons, local fields, phonons or spin–orbit coupling", "program": "dft", "known_error": "In our tests on 54 crystals with direct gaps over 1.2 eV, it missed the refractive index measured below the gap by 3% on average, while Abbe numbers were about a quarter too high, and absorption near the edge was often only half the measured."}, "notes": ["If p, d or f levels of Sb form a band edge, spin–orbit coupling mixes them, which can brighten a weak or forbidden transition, though not one that parity forbids, and can shrink the spread between polarisations.", "The onsets share the error of HSE06's gap. In our tests on 150 semiconductors to which it gave 1 to 4 eV, HSE06 missed the measured gap by 0.3 eV on average, and was up to about 1 eV too narrow in ionic ones.", "Coordinates of k are in the reciprocal axes of the conventional cell.", "The remaining notes are on the crystal's structure and ground state.", "The gap in r²SCAN+rVV10 is typically 20 to 30% too narrow, by our tests."], "caution": "Some of these results are doubtful; see the notes after them.", "structure": {"cell": {"a": 9.585, "b": 12.673, "c": 10.418, "beta": 116.89}, "sites": [["Ba", "2a", 0.0758, 0, 0.155], ["Ba", "2a", 0.1693, 0.3467, 0.3517], ["Ba", "2a", 0.3136, 0.8438, 0.6443], ["Ba", "2a", 0.4203, 0.5094, 0.8547], ["Sb", "2a", 0.1381, 0.1935, 0.7445], ["Sb", "2a", 0.2513, 0.6606, 0.2457], ["Sb", "2a", 0.2814, 0.774, 0.9965], ["Sb", "2a", 0.4673, 0.0767, 0.4906], ["Se", "2a", 0.0293, 0.2341, 0.9407], ["Se", "2a", 0.077, 0.3776, 0.6291], ["Se", "2a", 0.1275, 0.6762, 0.759], ["Se", "2a", 0.1482, 0.6066, 0.4349], ["Se", "2a", 0.2007, 0.9605, 0.8949], ["Se", "2a", 0.2156, 0.0881, 0.5143], ["Se", "2a", 0.2808, 0.484, 0.1323], ["Se", "2a", 0.3824, 0.177, 0.2581], ["Se", "2a", 0.4438, 0.8876, 0.3857], ["Se", "2a", 0.4481, 0.269, 0.9936]], "relaxed_in": "r²SCAN+rVV10", "starting_structure": "a guess, made by putting other elements into another crystal's structure, and relaxing or resizing it with learned potentials"}, "values": {"refractive_index_at_long_wavelengths": 3.0, "electronic_permittivity": 8.97, "refractive_index_at_589_nm": 3.39, "refractive_index_at_589_nm_by_polarisation": {"at 46° from c": 3.0, "along b": 3.06, "at 19° from a": 4.03}, "birefringence_at_long_wavelengths": 0.107, "birefringence_at_589_nm": 1.03, "abbe_number": null, "onset_of_direct_absorption_at_1_per_μm_eV": 1.69, "onset_above_band_gap_eV": 0.15, "onset_of_direct_absorption_at_10_per_μm_eV": 1.82, "direct_absorption_at_589_nm_per_μm": 18, "efficiency_of_an_ideal_solar_cell_0.5_μm_thick_by_direct_absorption_percent": 25.9}, "ground_state": {"method": "r²SCAN+rVV10", "program": "dft", "energy_above_hull_meV_per_atom": 3, "magnetic_order": "none"}, "notes_on_the_results": {"notes": ["Every transition is moved up by 0.31 eV, which makes the least direct gap 1.68 eV, as in HSE06. The band gap in HSE06 is 1.54 eV, and without phonons nothing is absorbed between the two.", "The transition across r²SCAN+rVV10's least direct gap, at a point near k = (0.56, 0.07, −0.26), is weak: its Kane energy 2|p|²/m is 0.42 eV, as a mean over polarisations. The first transition at that point whose mean Kane energy is 1 eV or more lies 0.18 eV higher.", "Some polarisation reaches 1 per μm at 1.68 eV, and at 1.76 eV all of them do, a spread of 0.08 eV. The first polarisation lies along b and the last along a, 90° apart.", "Up to 9 eV, the mean ε₂, smoothed by 0.1 eV, has peaks of 8.4 at 3.5 eV and 8.9 at 5.4 eV.", "Light of 589 nm lies above the direct gap, so the index there is the real part of a complex one, which we haven't tested and which can change fast with the wavelength. The mean index doesn't rise from 656 nm to 486, where it is 3.86 and 3.36, so it has no Abbe number.", "Sunlight (AM1.5G) offers 27.7 mA/cm² above the band gap of 1.54 eV, of which a film 500 nm thick on a mirror, with no reflection at its front, absorbs 22.8 by direct transitions. With only the radiative loss of a perfect absorber with that gap, a film's efficiency would be 25.9%.", "Spin–orbit coupling, which is left out, narrows the least direct gap by 0.06 eV, and may move the onsets by as much."]}, "run_times": {"this_property": ["HSE06 single point with band energies (36 atoms, 4 k-points, bands at 8 k-points): 2.6 min on 32 vCPUs (Intel Xeon).", "r²SCAN+rVV10 single point with independent-particle optics (36 atoms, 20 k-points, 10-point k-mesh for the optics, 495 bands, k·p interpolation between the k-points): 3.4 min on 16 vCPUs (Intel Xeon).", "r²SCAN+rVV10 single point with independent-particle optics (36 atoms, 20 k-points, 1 k-point for the optics, 97 empty bands): 87 s on 16 vCPUs (AMD EPYC).", "Together these used 2.7 vCPU-hours."]}}